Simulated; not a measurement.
{"formula": "Pd8GaSb2", "space_group": "C2/m", "property": "Mössbauer parameters", "of": {"nucleus": "121Sb"}, "method": {"name": "r²SCAN", "program": "dft", "known_error": "In our tests its isomer shifts missed 16 measured ones by 0.5 mm/s on average, and its quadrupole couplings missed 83 measured ones of various elements, three of them Sb's, by 10% in the median."}, "notes": ["The parameters are for atoms at rest. Velocities are for the γ ray of 37.13 keV. The coupling is eQVzz, for the ground level's tabulated quadrupole moment Q of −543 mb (Stone, IAEA, INDC(NDS)-0833, 2021).", "The isomer shift is against InSb, from the density at the nucleus by a straight line that is fitted to the measured shifts of 16 sites. In our tests that line put InSb itself at +0.47 mm/s, and not at zero. How well it ranks similar crystals hasn't been tested.", "Spin–orbit coupling is left out, which can move the gradients at and beside Sb. In our tests it moved some heavy elements' by next to nothing, and Bi's in Bi₂Se₃ by over half."], "caution": "Some of these results are doubtful; see the notes after them.", "values": {"sites": {"Sb": {"isomer_shift_mm_per_s": 1.58, "quadrupole_coupling_mm_per_s": -2.35, "Vzz_1e21_V_per_m2": 5.35, "asymmetry": 0.3, "Vzz_axis": "along a"}}}, "structure": {"cell": {"a": 14.265, "b": 4.268, "c": 6.418, "beta": 113.1}, "sites": [["Pd", "4i", 0.0893, 0, 0.4343], ["Pd", "4i", 0.1672, 0, 0.9377], ["Pd", "4i", 0.3156, 0, 0.7375], ["Pd", "4i", 0.474, 0, 0.1953], ["Ga", "2a", 0, 0, 0], ["Sb", "4i", 0.323, 0, 0.3297]], "relaxed_in": "r²SCAN", "starting_structure": "a calculated one from the Alexandria database"}, "ground_state": {"method": "r²SCAN", "program": "dft", "energy_above_hull_meV_per_atom": 37, "magnetic_order": "none"}, "notes_on_the_results": {"notes": ["At Sb, a coarser mesh of k-points changes the quadrupole coupling by 0.13 mm/s.", "By Löwdin's projections, Sb's valence shell holds 1.54 s and 3.26 p electrons, of which the p orbital along the axis of Vzz holds 1.05 electrons, and the two across it 1.11 each on average. These counts move charge from anions to cations, so they compare only between sites with like neighbours, and to about 0.03 electron. In our tests an imbalance of under 0.2 electron followed the gradient poorly. In a few test crystals an s electron was worth about −19 mm/s of shift, and a p electron +1."]}, "run_times": {"this_property": ["r²SCAN single point with electric field gradients, 2 runs (11 atoms): 20 s (512 k-points) and 54 s (1,080 k-points) on 16 vCPUs (Intel Xeon).", "r²SCAN single point (11 atoms, 512 k-points): 19 s on 16 vCPUs (Intel Xeon).", "Together these used 25 vCPU-minutes."]}}